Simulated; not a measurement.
{"formula": "TlGaBr4", "space_group": "P2_1/c", "property": "electric field gradients and quadrupole couplings", "method": {"name": "r²SCAN+rVV10", "program": "dft", "known_error": "In our tests on 74 crystals, 83 quadrupole couplings of various elements lay typically 10% from the measured ones, and within 25% four times in five, though small ones can be far off."}, "notes": ["The gradients are for atoms at rest. Vzz is the tensor's principal value of largest size. A coupling is the size of eQVzz/h, for the isotope's tabulated quadrupole moment Q (Stone, IAEA, INDC(NDS)-0833, 2021). A site's number counts its element's sites in the structure's order.", "Spin–orbit coupling is left out, which can move the gradients at and beside Tl. In our tests it moved some heavy elements' by next to nothing, and Bi's in Bi₂Se₃ by over half.", "We haven't compared a gradient at Tl1 and Tl2 with measurement, so the known error doesn't cover it.", "The remaining notes are on the crystal's structure and ground state.", "Without spin–orbit coupling, the gap in r²SCAN+rVV10 of a halide of Tl or Pb is typically about 10% too narrow.", "With spin–orbit coupling a gap in r²SCAN+rVV10 is usually too narrow, so it needn't be nearer the real one than the gap without."], "caution": "Some of these results are doubtful; see the notes after them.", "values": {"sites": {"Tl1": {"Vzz_1e21_V_per_m2": 4.1, "asymmetry": 0.3}, "Tl2": {"Vzz_1e21_V_per_m2": 4.85, "asymmetry": 0.82}, "Ga1": {"Vzz_1e21_V_per_m2": -0.91, "asymmetry": 0.7, "isotope": "69Ga", "quadrupole_coupling_size_MHz": 3.75, "highest_NQR_line_MHz": 2.02}, "Ga2": {"Vzz_1e21_V_per_m2": 1.86, "asymmetry": 0.27, "isotope": "69Ga", "quadrupole_coupling_size_MHz": 7.69, "highest_NQR_line_MHz": 3.89}, "Br1": {"Vzz_1e21_V_per_m2": 36.7, "asymmetry": 0.2, "Vzz_axis": "towards a neighbouring Ga", "isotope": "79Br", "quadrupole_coupling_size_MHz": 274, "highest_NQR_line_MHz": 138}, "Br2": {"Vzz_1e21_V_per_m2": 36.0, "asymmetry": 0.09, "Vzz_axis": "towards a neighbouring Ga", "isotope": "79Br", "quadrupole_coupling_size_MHz": 268, "highest_NQR_line_MHz": 134}, "Br3": {"Vzz_1e21_V_per_m2": 35.9, "asymmetry": 0.31, "Vzz_axis": "towards a neighbouring Ga", "isotope": "79Br", "quadrupole_coupling_size_MHz": 268, "highest_NQR_line_MHz": 136}, "Br4": {"Vzz_1e21_V_per_m2": 35.1, "asymmetry": 0.13, "Vzz_axis": "towards a neighbouring Ga", "isotope": "79Br", "quadrupole_coupling_size_MHz": 262, "highest_NQR_line_MHz": 131}, "Br5": {"Vzz_1e21_V_per_m2": 36.2, "asymmetry": 0.2, "Vzz_axis": "towards a neighbouring Ga", "isotope": "79Br", "quadrupole_coupling_size_MHz": 270, "highest_NQR_line_MHz": 136}, "Br6": {"Vzz_1e21_V_per_m2": 36.8, "asymmetry": 0.19, "Vzz_axis": "towards a neighbouring Ga", "isotope": "79Br", "quadrupole_coupling_size_MHz": 274, "highest_NQR_line_MHz": 138}, "Br7": {"Vzz_1e21_V_per_m2": 32.3, "asymmetry": 0.2, "Vzz_axis": "towards a neighbouring Ga", "isotope": "79Br", "quadrupole_coupling_size_MHz": 241, "highest_NQR_line_MHz": 121}, "Br8": {"Vzz_1e21_V_per_m2": 36.8, "asymmetry": 0.19, "Vzz_axis": "towards a neighbouring Ga", "isotope": "79Br", "quadrupole_coupling_size_MHz": 275, "highest_NQR_line_MHz": 138}}}, "structure": {"cell": {"a": 12.265, "b": 10.747, "c": 12.535, "beta": 108.68}, "sites": [["Tl", "4e", 0.2012, 0.1386, 0.1239], ["Tl", "4e", 0.2924, 0.6492, 0.9808], ["Ga", "4e", 0.0179, 0.1423, 0.79], ["Ga", "4e", 0.4998, 0.578, 0.773], ["Br", "4e", -0.0003, 0.6232, 0.9003], ["Br", "4e", 0.0827, 0.5431, 0.3877], ["Br", "4e", 0.1516, 0.2023, 0.3758], ["Br", "4e", 0.1644, 0.685, 0.6957], ["Br", "4e", 0.3043, 0.0483, 0.6976], ["Br", "4e", 0.3964, 0.5747, 0.5806], ["Br", "4e", 0.4251, 0.0803, 0.3613], ["Br", "4e", 0.4792, 0.737, 0.3609]], "relaxed_in": "r²SCAN+rVV10", "starting_structure": "a calculated one from the Materials Project"}, "ground_state": {"method": "r²SCAN+rVV10", "program": "dft", "energy_above_hull_meV_per_atom": 0, "magnetic_order": "none"}, "notes_on_the_results": {"notes": ["By Löwdin's projections, Br1's p orbital along the axis of Vzz holds 1.55 electrons, and the two across it 1.87 each on average; Br6's p orbital along the axis of Vzz holds 1.55 electrons, and the two across it 1.87 each on average; Br8's p orbital along the axis of Vzz holds 1.55 electrons, and the two across it 1.88 each on average. These counts move charge from anions to cations, so they compare only between sites with like neighbours, and to about 0.03 electron. In our tests such counts followed large changes of a gradient, but not always those of about 10%.", "Where the asymmetry is near 1, Vzz's sign and axis say little.", "The remaining notes are on the crystal's structure and ground state.", "The ground state's band edges weren't searched for again with spin–orbit coupling, so its gap with that may be too wide."]}, "run_times": {"this_property": ["r²SCAN+rVV10 single point with electric field gradients (48 atoms, 24 k-points): 50 s on 16 vCPUs (AMD EPYC).", "r²SCAN+rVV10 single point (48 atoms, 24 k-points): 75 s on 16 vCPUs (AMD EPYC).", "Together these used 33 vCPU-minutes."]}}